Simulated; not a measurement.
{"formula": "Cd2TeS", "space_group": "I-42d", "property": "Pockels effect", "method": {"name": "r²SCAN perturbation theory for χ⁽²⁾, the Raman tensors and the Born charges, and r²SCAN+rVV10 finite displacements for the vibrations at Γ, in a clamped cell at 0 K and at low optical frequency", "program": "The DFT code, with our own scripts for combining those by Veithen, Gonze and Ghosez's formula", "known_error": "In our tests on three crystals whose gaps in r²SCAN are under 1.5 eV, CdSe's r was 0.9 times the measured one, GaAs's 1.4 times, and CuCl's had the wrong sign."}, "notes": ["r is in Voigt's notation, with x, y and z along a, b and c. Symmetry gives the entries that aren't listed, and all change sign in the inverted crystal.", "Each largest value is over all polarisations of the light and directions of the field. The field's sense, which isn't given, is the one that makes r positive, and its parts' signs follow that.", "A field E changes the refractive index n by −n³rE/2.", "The values leave out spin–orbit coupling.", "The remaining notes are on the crystal's structure and ground state.", "Without spin–orbit coupling, a narrow gap in r²SCAN+rVV10 of a compound of Sb, Te, Hg or Tl can be too wide as well as too narrow.", "With spin–orbit coupling a gap in r²SCAN+rVV10 is usually too narrow, so it needn't be nearer the real one than the gap without."], "caution": "The crystal's structure or ground state is in some doubt; see the notes after the results.", "structure": {"cell": {"a": 6.185, "c": 12.311}, "sites": [["Cd", "8d", 0.2867, 0.25, 0.125], ["Te", "4a", 0, 0, 0], ["S", "4b", 0, 0, 0.5]], "relaxed_in": "r²SCAN+rVV10", "starting_structure": "a calculated one from the Alexandria database"}, "values": {"largest_r_pm_per_V": 4.74, "largest_n3r_pm_per_V": 80.6, "largest_n3r_over_the_permittivity_along_the_field_pm_per_V": 7.96, "of_the_largest_r": {"light_polarised": "at θ = 54° from z and φ = 45° from x", "field": "at θ = 55° from z and φ = 45° from x", "electrons_part_pm_per_V": 3.66, "ions_part_pm_per_V": 1.08, "clamped_permittivity_along_the_field": 10.1, "vibrations_that_give_most": [{"frequency_cm-1": 142, "part_pm_per_V": 0.31, "kinetic_energy": "63% on Te and 37% on Cd"}, {"frequency_cm-1": 246, "part_pm_per_V": 0.29, "kinetic_energy": "91% on S"}, {"frequency_cm-1": 259, "part_pm_per_V": 0.19, "kinetic_energy": "84% on S and 15% on Cd"}]}, "r_pm_per_V": {"r41": 4.13, "r63": 4.07}, "electrons_parts_pm_per_V": {"r41": 3.16, "r63": 3.2}, "ions_parts_pm_per_V": {"r41": 0.97, "r63": 0.87}, "refractive_indices_for_light_polarised": {"across c": 2.564, "along c": 2.583}}, "ground_state": {"method": "r²SCAN+rVV10", "program": "dft", "energy_above_hull_meV_per_atom": 19, "magnetic_order": "none"}, "notes_on_the_results": {"notes": ["The electrons' response keeps r²SCAN's own gap, which is about 1.2 eV on its k-mesh, though a mesh can miss the band edges. The cell is clamped, as above its acoustic resonances, so the part that a piezoelectric strain adds is left out.", "The product n³r is largest for about the same light and field as r.", "The ratio of n³r to the clamped permittivity along the field is largest for about the same light and field as r.", "The remaining notes are on the crystal's structure and ground state.", "Learned potentials relaxed some other structures of this formula and put them higher, and DFT didn't calculate them, so one may still be lower."]}, "run_times": {"this_property": ["r²SCAN DFPT Raman tensors and χ⁽²⁾ with their ground state (8 atoms, 4×4×4 k-mesh, 9×9×9 k-mesh for the density and further k-points of its own for the field's response): 5.5 min on 16 vCPUs (AMD EPYC).", "r²SCAN+rVV10 finite-difference Γ-point phonons with their ground state (8 atoms, 5×5×5 k-mesh): 59 s on 16 vCPUs (AMD EPYC).", "r²SCAN DFPT permittivity and Born charges with their ground state (8 atoms, 5×5×5 k-mesh, 7×7×7 k-mesh for the density and further k-points of its own for the field's response): 42 s on 16 vCPUs (AMD EPYC).", "Together these used 1.9 vCPU-hours."]}}